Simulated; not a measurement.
{"series": "W adatoms on Ta(110), with a solute in a quarter of its top layer", "what_changes": "the solute", "about": "These values are gathered from the members' own records, and the series may have further members that aren't given here. A pair of members is compared in the methods that have both. The methods disagree on it if two put it in opposite orders, each by more than any stated margin, and it's otherwise too close to tell if one is within that margin. Signs are counted likewise. A percentage is null where the mean size is within the margin. Agreement between methods doesn't show that they're right.", "quantities": [{"quantity": "barrier for hopping, in the easiest direction, in eV", "methods_and_checks": [{"for": ["none"], "about": "Plane-wave PAW in the DFT code. Sites and paths were searched on a learned potential that was corrected to each member's first method, and were converged in every semilocal one, while any hybrid's values are single points. A barrier for hopping is the highest saddle on the lowest route that was found from the adatom's lowest site to a copy of it, less that site's energy. On flat faces, mostly of metals, r²SCAN+rVV10's barriers have a median error of 26% against 87 measurements, which misses our mark of 20%."}, {"for": ["Mg", "Al", "Si", "Ti", "Cr", "Mn", "Cu", "Zn", "Ga", "Zr", "Mo", "Ru", "Pd", "Ag", "Sn", "W", "Ir", "Pt", "Au", "Pb"], "about": "Plane-wave PAW in the DFT code. Sites and paths were searched on a learned potential that was corrected to each member's first method, and were converged in every semilocal one, while any hybrid's values are single points. A barrier for hopping is the highest saddle on the lowest route that was found from the adatom's lowest site to a copy of it, less that site's energy. On flat faces, mostly of metals, r²SCAN+rVV10's barriers have a median error of 26% against 87 measurements, which misses our mark of 20%. No strained, capped, alloyed or partly covered metal was among them."}], "members": [{"member": "none", "r²SCAN+rVV10": 0.787, "PBEsol": 0.786, "RPBE": 0.766}, {"member": "Mg", "note": "Its own record lists a doubt, and the adatom is only metastable on the surface. A rearranged structure has an adsorption energy of -8.68 eV in r²SCAN+rVV10.", "r²SCAN+rVV10": 1.952, "PBEsol": 1.841}, {"member": "Al", "r²SCAN+rVV10": 1.502, "PBEsol": 1.484, "RPBE": 1.422}, {"member": "Si", "note": "Its own record lists a doubt, and the adatom is only metastable on the surface. A rearranged structure has an adsorption energy of -7.36 eV in r²SCAN+rVV10.", "r²SCAN+rVV10": 1.926, "PBEsol": 1.852, "RPBE": 1.643}, {"member": "Ti", "note": "Its own record lists a doubt.", "PBEsol": 0.851, "r²SCAN+rVV10": 0.862, "RPBE": 0.828}, {"member": "Cr", "PBEsol": 1.913, "r²SCAN+rVV10": 1.693, "RPBE": 1.68}, {"member": "Mn", "note": "Its own record lists a doubt. In PBEsol its slab has a lower, reconstructed top layer, from which any adsorption energy counts.", "PBEsol": 2.065, "r²SCAN+rVV10": 1.544, "RPBE": 1.527}, {"member": "Cu", "r²SCAN+rVV10": 1.485, "PBEsol": 1.439, "RPBE": 1.268}, {"member": "Zn", "r²SCAN+rVV10": 1.397, "PBEsol": 1.354, "RPBE": 1.301}, {"member": "Ga", "r²SCAN+rVV10": 1.548, "PBEsol": 1.534, "RPBE": 1.419}, {"member": "Zr", "note": "Its own record lists a doubt.", "r²SCAN+rVV10": 1.616, "PBEsol": 1.605, "RPBE": 1.554}, {"member": "Mo", "note": "Its own record lists a doubt.", "r²SCAN+rVV10": 1.332, "PBEsol": 1.332, "RPBE": 1.273}, {"member": "Ru", "r²SCAN+rVV10": 1.696, "PBEsol": 1.716, "RPBE": 1.561}, {"member": "Pd", "r²SCAN+rVV10": 1.391, "PBEsol": 1.337, "RPBE": 1.187}, {"member": "Ag", "r²SCAN+rVV10": 1.364, "PBEsol": 1.318, "RPBE": 1.363}, {"member": "Sn", "note": "Its own record lists a doubt, and the adatom is only metastable on the surface. A rearranged structure has an adsorption energy of -6.15 eV in r²SCAN+rVV10.", "r²SCAN+rVV10": 1.949, "PBEsol": 1.893}, {"member": "W", "r²SCAN+rVV10": 1.467, "PBEsol": 1.423, "RPBE": 1.387}, {"member": "Ir", "r²SCAN+rVV10": 1.931, "PBEsol": 1.885, "RPBE": 1.758}, {"member": "Pt", "r²SCAN+rVV10": 1.768, "PBEsol": 1.673, "RPBE": 1.544}, {"member": "Au", "r²SCAN+rVV10": 1.51, "PBEsol": 1.437, "RPBE": 1.385}, {"member": "Pb", "note": "Its own record lists a doubt, and the adatom is only metastable on the surface. A rearranged structure has an adsorption energy of -7.74 eV in r²SCAN+rVV10.", "r²SCAN+rVV10": 1.536, "PBEsol": 1.613, "RPBE": 1.436}], "agreement": {"margin": 0.02, "all methods": {"on_each_member's_sign": {"agree": 21, "disagree": 0}, "on_each_pair's_order": {"agree": 169, "disagree": 19, "too_close_to_tell": 22}}, "PBEsol against r²SCAN+rVV10": {"on_each_member's_sign": {"agree": 21, "disagree": 0}, "on_each_pair's_order": {"agree": 177, "disagree": 14, "too_close_to_tell": 19}, "mean_difference": 0.00452, "mean_absolute_difference_as_percent_of_the_mean_size": 4.9, "mean_absolute_difference_in_changes_between_members_as_percent_of_their_mean_size": 33.8}, "RPBE against r²SCAN+rVV10": {"on_each_member's_sign": {"agree": 19, "disagree": 0}, "on_each_pair's_order": {"agree": 147, "disagree": 7, "too_close_to_tell": 17}, "mean_difference": -0.108, "mean_absolute_difference_as_percent_of_the_mean_size": 7.2, "mean_absolute_difference_in_changes_between_members_as_percent_of_their_mean_size": 30.2}}}, {"quantity": "adsorption energy, in eV", "methods_and_checks": ["Plane-wave PAW in the DFT code. Sites and paths were searched on a learned potential that was corrected to each member's first method, and were converged in every semilocal one, while any hybrid's values are single points. An adsorption energy is from the clean slab and the free atom, and is negative where the atom binds. Against 26 measured adsorption energies of metal atoms, nearly all on metals, r²SCAN+rVV10's median error is 26% (0.53 eV; always guessing the measured median gives 15%), and it binds too strongly in 21. That misses our mark of 10%."], "members": [{"member": "none", "r²SCAN+rVV10": -6.522, "PBEsol": -7.301, "RPBE": -6.113}, {"member": "Mg", "note": "Its own record lists a doubt, and the adatom is only metastable on the surface. A rearranged structure has an adsorption energy of -8.68 eV in r²SCAN+rVV10.", "r²SCAN+rVV10": -6.255, "PBEsol": -7.121, "RPBE": -5.916}, {"member": "Al", "r²SCAN+rVV10": -6.425, "PBEsol": -7.185, "RPBE": -6.054}, {"member": "Si", "note": "Its own record lists a doubt, and the adatom is only metastable on the surface. A rearranged structure has an adsorption energy of -7.36 eV in r²SCAN+rVV10.", "r²SCAN+rVV10": -6.824, "PBEsol": -7.649, "RPBE": -6.373}, {"member": "Ti", "note": "Its own record lists a doubt.", "PBEsol": -7.273, "r²SCAN+rVV10": -6.404, "RPBE": -6.074}, {"member": "Cr", "PBEsol": -7.904, "r²SCAN+rVV10": -6.72, "RPBE": -6.522}, {"member": "Mn", "note": "Its own record lists a doubt. In PBEsol its slab has a lower, reconstructed top layer, from which any adsorption energy counts.", "PBEsol": -7.89, "r²SCAN+rVV10": -6.695, "RPBE": -6.288}, {"member": "Co", "note": "Its own record lists a doubt, and the adatom is only metastable on the surface. A rearranged structure has an adsorption energy of -8.50 eV in PBEsol.", "PBEsol": -7.681, "r²SCAN+rVV10": -6.752, "RPBE": -6.31}, {"member": "Ni", "note": "Its own record lists a doubt, and the adatom is only metastable on the surface. A rearranged structure has an adsorption energy of -8.65 eV in PBEsol.", "PBEsol": -7.366, "r²SCAN+rVV10": -6.612, "RPBE": -6.039}, {"member": "Cu", "r²SCAN+rVV10": -6.26, "PBEsol": -7.029, "RPBE": -5.746}, {"member": "Zn", "r²SCAN+rVV10": -6.307, "PBEsol": -7.06, "RPBE": -5.832}, {"member": "Ga", "r²SCAN+rVV10": -6.499, "PBEsol": -7.237, "RPBE": -6.026}, {"member": "Ge", "note": "Its own record lists a doubt, and the adatom is only metastable on the surface. A rearranged structure has an adsorption energy of -6.85 eV in r²SCAN+rVV10. In r²SCAN+rVV10 its slab has a lower, reconstructed top layer, from which any adsorption energy counts.", "r²SCAN+rVV10": -6.504, "PBEsol": -7.291, "RPBE": -6.05}, {"member": "Zr", "note": "Its own record lists a doubt.", "r²SCAN+rVV10": -6.605, "PBEsol": -7.339, "RPBE": -6.178}, {"member": "Mo", "note": "Its own record lists a doubt.", "r²SCAN+rVV10": -6.675, "PBEsol": -7.476, "RPBE": -6.255}, {"member": "Ru", "r²SCAN+rVV10": -6.505, "PBEsol": -7.331, "RPBE": -6.043}, {"member": "Pd", "r²SCAN+rVV10": -6.15, "PBEsol": -6.907, "RPBE": -5.629}, {"member": "Ag", "r²SCAN+rVV10": -5.795, "PBEsol": -6.566, "RPBE": -5.427}, {"member": "In", "note": "Its own record lists a doubt.", "r²SCAN+rVV10": -5.793, "PBEsol": -6.695, "RPBE": -5.494}, {"member": "Sn", "note": "Its own record lists a doubt, and the adatom is only metastable on the surface. A rearranged structure has an adsorption energy of -6.15 eV in r²SCAN+rVV10.", "r²SCAN+rVV10": -5.65, "PBEsol": -6.505, "RPBE": -5.3}, {"member": "Sb", "note": "Its own record lists a doubt, and the adatom is only metastable on the surface. A rearranged structure has an adsorption energy of -8.52 eV in r²SCAN+rVV10. In r²SCAN+rVV10 and RPBE its slab has a lower, reconstructed top layer, from which any adsorption energy counts.", "r²SCAN+rVV10": -5.701, "PBEsol": -6.584, "RPBE": -5.384}, {"member": "W", "r²SCAN+rVV10": -6.861, "PBEsol": -7.627, "RPBE": -6.422}, {"member": "Ir", "r²SCAN+rVV10": -6.601, "PBEsol": -7.366, "RPBE": -6.124}, {"member": "Pt", "r²SCAN+rVV10": -6.459, "PBEsol": -7.187, "RPBE": -5.936}, {"member": "Au", "r²SCAN+rVV10": -6.165, "PBEsol": -6.868, "RPBE": -5.645}, {"member": "Pb", "note": "Its own record lists a doubt, and the adatom is only metastable on the surface. A rearranged structure has an adsorption energy of -7.74 eV in r²SCAN+rVV10.", "r²SCAN+rVV10": -5.451, "PBEsol": -6.41, "RPBE": -5.193}, {"member": "Bi", "note": "Its own record lists a doubt, and the adatom is only metastable on the surface. A rearranged structure has an adsorption energy of -8.75 eV in r²SCAN+rVV10. In r²SCAN+rVV10, PBEsol and RPBE its slab has a lower, reconstructed top layer, from which any adsorption energy counts.", "r²SCAN+rVV10": -5.409, "PBEsol": -6.328, "RPBE": -5.065}], "agreement": {"margin": 0.02, "all methods": {"on_each_member's_sign": {"agree": 27, "disagree": 0}, "on_each_pair's_order": {"agree": 309, "disagree": 22, "too_close_to_tell": 20}}, "PBEsol against r²SCAN+rVV10": {"on_each_member's_sign": {"agree": 27, "disagree": 0}, "on_each_pair's_order": {"agree": 321, "disagree": 13, "too_close_to_tell": 17}, "mean_difference": -0.836, "mean_absolute_difference_as_percent_of_the_mean_size": 13.2, "mean_absolute_difference_in_changes_between_members_as_percent_of_their_mean_size": 26.3}, "RPBE against r²SCAN+rVV10": {"on_each_member's_sign": {"agree": 27, "disagree": 0}, "on_each_pair's_order": {"agree": 318, "disagree": 12, "too_close_to_tell": 21}, "mean_difference": 0.413, "mean_absolute_difference_as_percent_of_the_mean_size": 6.5, "mean_absolute_difference_in_changes_between_members_as_percent_of_their_mean_size": 21.8}}}, {"quantity": "barrier for exchange with a surface atom, in eV", "methods_and_checks": ["Plane-wave PAW in the DFT code. Sites and paths were searched on a learned potential that was corrected to each member's first method, and were converged in every semilocal one, while any hybrid's values are single points. In an exchange the adatom takes a surface atom's place, and that atom becomes the adatom. On flat faces, mostly of metals, r²SCAN+rVV10's barriers have a median error of 26% against 87 measurements, which misses our mark of 20%. No strained, capped, alloyed or partly covered metal was among them."], "members": [{"member": "Mg", "note": "Its own record lists a doubt, and the adatom is only metastable on the surface. A rearranged structure has an adsorption energy of -8.68 eV in r²SCAN+rVV10.", "PBEsol": 0.894, "RPBE": 0.844}, {"member": "Al", "r²SCAN+rVV10": 1.56, "PBEsol": 1.45, "RPBE": 1.419}, {"member": "Cr", "PBEsol": 0.638, "r²SCAN+rVV10": 1.097, "RPBE": 0.935}, {"member": "Mn", "note": "Its own record lists a doubt. In PBEsol its slab has a lower, reconstructed top layer, from which any adsorption energy counts.", "PBEsol": 0.343, "r²SCAN+rVV10": 0.778, "RPBE": 0.404}, {"member": "Cu", "r²SCAN+rVV10": 0.412, "PBEsol": 0.439, "RPBE": 0.497}, {"member": "Zn", "r²SCAN+rVV10": 1.08, "PBEsol": 0.982, "RPBE": 0.837}, {"member": "Ga", "r²SCAN+rVV10": 1.114, "PBEsol": 1.024, "RPBE": 0.951}, {"member": "Zr", "note": "Its own record lists a doubt.", "r²SCAN+rVV10": 2.121, "PBEsol": 2.162, "RPBE": 2.233}, {"member": "Mo", "note": "Its own record lists a doubt.", "r²SCAN+rVV10": 1.916, "PBEsol": 1.823, "RPBE": 1.86}, {"member": "Ru", "r²SCAN+rVV10": 1.124, "PBEsol": 1.121, "RPBE": 1.041}, {"member": "Pd", "r²SCAN+rVV10": 0.981, "PBEsol": 0.993, "RPBE": 0.911}, {"member": "Ag", "r²SCAN+rVV10": 0.705, "PBEsol": 0.733}, {"member": "In", "note": "Its own record lists a doubt.", "r²SCAN+rVV10": 0.983, "PBEsol": 1.0, "RPBE": 0.861}, {"member": "Sn", "note": "Its own record lists a doubt, and the adatom is only metastable on the surface. A rearranged structure has an adsorption energy of -6.15 eV in r²SCAN+rVV10.", "r²SCAN+rVV10": 0.984, "RPBE": 0.793}, {"member": "Ir", "r²SCAN+rVV10": 1.296, "PBEsol": 1.293, "RPBE": 1.125}, {"member": "Pt", "r²SCAN+rVV10": 1.215, "PBEsol": 1.213, "RPBE": 1.041}, {"member": "Au", "r²SCAN+rVV10": 1.077, "PBEsol": 1.047, "RPBE": 0.75}], "agreement": {"margin": 0.02, "all methods": {"on_each_member's_sign": {"agree": 17, "disagree": 0}, "on_each_pair's_order": {"agree": 109, "disagree": 16, "too_close_to_tell": 8}}, "RPBE against PBEsol": {"on_each_member's_sign": {"agree": 15, "disagree": 0}, "on_each_pair's_order": {"agree": 88, "disagree": 10, "too_close_to_tell": 7}, "mean_difference": -0.0475, "mean_absolute_difference_as_percent_of_the_mean_size": 10.7, "mean_absolute_difference_in_changes_between_members_as_percent_of_their_mean_size": 29.7}, "r²SCAN+rVV10 against PBEsol": {"on_each_member's_sign": {"agree": 15, "disagree": 0}, "on_each_pair's_order": {"agree": 91, "disagree": 6, "too_close_to_tell": 8}, "mean_difference": 0.0799, "mean_absolute_difference_as_percent_of_the_mean_size": 8.9, "mean_absolute_difference_in_changes_between_members_as_percent_of_their_mean_size": 28.0}}}]}